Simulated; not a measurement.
{"formula": "CeNiSn", "space_group": "P6_3/mmc", "property": "orbital make-up of the electronic states", "method": {"name": "r²SCAN, with Löwdin's projections of the states", "program": "our DFT code", "known_error": "In our tests on 61 crystals, our DFT code and VASP agreed within 0.05 eV on a centre and 1 point on a share nine times in ten, but another choice of orbitals often changes a share by 10 to 60% of itself, and typically moves a centre by 0.1 eV, or by 0.3 for an early metal's d and 0.7 for a metal's p."}, "notes": ["Our DFT code projects the states on free atoms' orbitals, made orthogonal by Löwdin's method, and our own script averages over energy, so counts and shares are approximate.", "A shell's centre is the mean energy of the middle 80% of its filled states, over all its element's atoms, and its marks are the means around their 10% and 90% points. Its count includes its share of the bonds, so a formally empty shell has one too.", "Energies are from the Fermi level, and states are counted down to −12 eV, or −17 for Ce 5d, Sn 5s and Sn 5p. A shell may have gaps between its marks, so its centre is a mean and needn't be a level. Weight in a distant band can pull a mark far out, and the centre too.", "Densities of states are of both spins, and are converged to about 5%, except beside narrow peaks and in dips. Those at the Fermi level are averaged over about 0.1 eV, so beside a steep edge they take in its tail.", "The rest of the states lies in shells that aren't named, such as most elements' outer s, or in no orbital, as between the atoms. Most metals' empty p shells aren't projected on, so their neighbours' counts and shares take in part of that weight.", "The d shell of Ce is wide enough to take in part of the neighbours' states, so its weight in the filled states and at the Fermi level can be too high.", "These states are calculated without spin–orbit coupling, which would split Ce 4f and Sn 5p.", "The remaining notes are on the crystal's structure and ground state.", "A real form can lie above another if it is made at high pressure or temperature. DFT can also misrank two forms, as r²SCAN puts rutile above anatase, and hcp Co above bcc.", "r²SCAN leaves the 4f electron of trivalent Ce at the Fermi level, which can make an insulator a metal. A partly filled 4f shell has several states in r²SCAN, and a calculation can end in one that is up to 0.1 eV per atom above the lowest.", "r²SCAN can give a metal moments that are too large, or that the real one lacks, and can choose the wrong order."], "structure": {"cell": {"a": 4.525, "c": 7.622}, "sites": [["Ce", "2a", 0, 0, 0], ["Ni", "2c", "1/3", "2/3", 0.25], ["Sn", "2d", "1/3", "2/3", 0.75]], "relaxed_in": "r²SCAN", "starting_structure": "a calculated one from the Materials Project"}, "values": {"filled_shells": {"Ce 5d": {"electrons_per_atom": 2.3, "centre_eV": -2.21, "lower_mark_eV": -6.3, "upper_mark_eV": -0.4}, "Ce 4f": {"electrons_per_atom": 1.1, "centre_eV": -0.31, "lower_mark_eV": -1.4, "upper_mark_eV": -0.1}, "Ni 3d": {"electrons_per_atom": 8.9, "centre_eV": -1.52, "lower_mark_eV": -2.4, "upper_mark_eV": -0.8}, "Sn 5s": {"electrons_per_atom": 1.3, "centre_eV": -7.47, "lower_mark_eV": -8.0, "upper_mark_eV": -5.1}, "Sn 5p": {"electrons_per_atom": 2.9, "centre_eV": -2.12, "lower_mark_eV": -3.8, "upper_mark_eV": -0.4}}, "states_at_the_fermi_level_per_eV_per_atom": 1.12, "mean_states_per_eV_per_atom_in_ranges_from_the_fermi_level": {"−1.5 to 0 eV": 1.73, "−0.3 to 0 eV": 1.66, "0 to 0.3 eV": 0.84, "0 to 1.5 eV": 1.82}, "shares_at_the_fermi_level_percent": {"Ce 4f": 41, "Ni 3d": 22, "Sn 5p": 18, "Ce 5d": 15, "the rest": 3}, "states_at_the_fermi_level_per_eV_per_atom_of_its_element": {"Ce 5d": 0.52, "Ce 4f": 1.39, "Ni 3d": 0.73, "Sn 5s": 0.01, "Sn 5p": 0.61}}, "ground_state": {"method": "r²SCAN", "program": "our DFT code", "energy_above_hull_meV_per_atom": 80, "magnetic_order": "antiferromagnetic"}, "notes_on_the_results": {"notes": ["Within 1.5 eV of the Fermi level the density of states, per eV and atom and averaged over about 0.1 eV, is highest (6.55) at the upper end of that range. Within 1.5 eV of the Fermi level it is lowest (0.23) at +0.45 eV.", "The remaining notes are on the crystal's structure and ground state.", "The crystal lies 80 meV per atom above another structure of this formula, one built by analogy with a form of ThNiSn, in space group F-43m."]}, "run_times": {"this_property": ["Our DFT code, r²SCAN single point with density of states (12 atoms, 200 k-points, 1,215-point k-mesh for the density of states, spin-polarised): 2.0 min on 16 vCPUs (AMD EPYC)."]}}